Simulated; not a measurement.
{"formula": "TlBa2LaO5", "space_group": "Cmc2_1", "property": "Bader charges", "method": {"name": "r²SCAN, with Bader's analysis of the density", "program": "our DFT code", "known_error": "In our tests on over 100 crystals, our DFT code's and VASP's mean charges of an element differed by 0.01 e in the median, and by about 0.3 e at most, in perchlorates, where our DFT code's match a calculation with all the electrons."}, "notes": ["Sites are numbered by element in the order of the structure's list, and are given only where an element's atoms differ by 0.05 e or more.", "A Bader charge is not an oxidation state: in a salt it's usually smaller, and in an alloy it also counts how the atoms share the space.", "Our own script averages the atoms' charges, and gives any maximum of the density on a bond between two like atoms of a non-metal or metalloid to those atoms.", "The values leave out spin–orbit coupling.", "The remaining notes are on the crystal's structure and ground state.", "The gap in r²SCAN is typically 20 to 30% too narrow, by our tests."], "values": {"mean_charges_e": {"Tl": 1.39, "Ba": 1.54, "La": 2.04, "O": -1.3}, "charges_of_unlike_sites_e": {"O1": -1.24, "O2": -1.32, "O3": -1.38, "O4": -1.41, "O5": -1.15}, "mean_basin_volumes_Å3": {"Tl": 18.4, "Ba": 23.6, "La": 18.6, "O": 15.5}}, "structure": {"cell": {"a": 3.709, "b": 15.214, "c": 11.455}, "sites": [["Tl", "4a", 0, 0.0184, 0], ["Ba", "4a", 0, 0.3653, 0.1784], ["Ba", "4a", 0, 0.3892, 0.7684], ["La", "4a", 0, 0.2826, 0.4604], ["O", "4a", 0, 0.0058, 0.6836], ["O", "4a", 0, 0.1278, 0.4639], ["O", "4a", 0, 0.1868, 0.0908], ["O", "4a", 0, 0.2181, 0.8212], ["O", "4a", 0, 0.4465, 0.4093]], "relaxed_in": "r²SCAN", "starting_structure": "a calculated one from the Alexandria database"}, "ground_state": {"method": "r²SCAN", "program": "our DFT code", "energy_above_hull_meV_per_atom": 22, "magnetic_order": "none"}, "run_times": {"this_property": ["Our DFT code, r²SCAN single point with Bader charges (18 atoms, 144 k-points): 60 s on 4 vCPUs (Intel Xeon)."]}}